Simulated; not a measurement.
{"formula": "ScHfAg2Sn2", "space_group": "P3m1", "property": "Bader charges", "method": {"name": "r²SCAN, with Bader's analysis of the density", "program": "our DFT code", "known_error": "In our tests on over 100 crystals, our DFT code's and VASP's mean charges of an element differed by 0.01 e in the median, and by about 0.3 e at most, in perchlorates, where our DFT code's match a calculation with all the electrons."}, "notes": ["Sites are numbered by element in the order of the structure's list, and are given only where an element's atoms differ by 0.05 e or more.", "A Bader charge is not an oxidation state: in a salt it's usually smaller, and in an alloy it also counts how the atoms share the space.", "Our own script averages the atoms' charges, and gives any maximum of the density on a bond between two like atoms of a non-metal or metalloid to those atoms.", "Electrons between the atoms, as in an electride, count as an atom's unless the density has a maximum there.", "The values leave out spin–orbit coupling."], "values": {"mean_charges_e": {"Sc": 1.47, "Hf": 1.27, "Ag": -0.76, "Sn": -0.61}, "charges_of_unlike_sites_e": {"Ag1": -0.73, "Ag2": -0.79}, "mean_basin_volumes_Å3": {"Sc": 12.6, "Hf": 17.8, "Ag": 21.6, "Sn": 25.9}}, "structure": {"cell": {"a": 4.643, "c": 6.712}, "sites": [["Sc", "1a", 0, 0, 0], ["Hf", "1a", 0, 0, 0.4994], ["Ag", "1b", "1/3", "2/3", 0.1915], ["Ag", "1c", "2/3", "1/3", 0.6844], ["Sn", "1b", "1/3", "2/3", 0.7643], ["Sn", "1c", "2/3", "1/3", 0.2641]], "relaxed_in": "r²SCAN", "starting_structure": "a calculated one from the Open Quantum Materials Database"}, "ground_state": {"method": "r²SCAN", "program": "our DFT code", "energy_above_hull_meV_per_atom": 78, "magnetic_order": "none"}, "run_times": {"this_property": ["Our DFT code, r²SCAN single point with Bader charges (6 atoms, 864 k-points): 25 s on 4 vCPUs (AMD EPYC)."]}}